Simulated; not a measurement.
{"formula": "SrRhZnSi2", "space_group": "I-4m2", "property": "optical response and colour of a metal", "method": {"name": "r²SCAN", "program": "dft", "known_error": "In our tests on 21 metals, its reflectance near 633 nm missed the measured one by 4 percentage points in the median, but by 19 to 28 in copper, TiN and AuAl₂, and in an earlier test by 38 in VN."}, "notes": ["The spectrum is that of independent particles, without local fields or spin–orbit coupling. The free electrons' damping isn't calculated, but taken as 0.1 eV. The transitions between bands are smeared by 0.1 eV, and their lifetimes, which would smooth peaks and dips, are left out.", "A reflectance is a flat surface's at normal incidence, and the colour is that of its mirror reflection in daylight. They and ε are means over polarisations. The film is free-standing and has that mean ε, and the sunlight is AM1.5G. The sphere is far smaller than the wavelength, and a value for a range is a mean over photon energy. The dip is the lowest clear local minimum from 390 to 750 nm, and its place is only rough.", "The lowest plasmon is taken as the first energy at which ε₁ rises through zero with an ε₂ under 2, or under 5 if that zero is sharp. The strongest peak of energy loss can lie far higher. Over 8 eV ε₁ often grazes zero, so the plasmon can be many eV wide, and another zero could have counted. Its energy hasn't been tested against measurement."], "values": {"unscreened_plasma_energy_of_free_electrons_eV": 4.81, "polarisation_of_plasmon_and_onset": "none, as they are those of the mean ε", "lowest_plasmon_eV": 15.26, "interband_onset_eV": null, "reflectance_percent": {"450 nm": 41, "550 nm": 33, "633 nm": 36, "650 nm": 42}, "permittivity_at_633_nm": {"ε1": -0.45, "ε2": 6.2}, "dip_in_reflectance": {"wavelength_nm": 600, "reflectance_percent": 31}, "interband_ε2": {"0.5 eV": 50, "0.75 eV": 36, "1 eV": 23, "1.25 eV": 14, "1.5 eV": 12, "2 eV": 6.0, "3 eV": 12, "5 eV": 6.2}, "plasmonic_quality_−ε1/ε2_at_633_nm": 0.07, "colour_CIELAB": {"L*": 65, "a*": 1, "b*": -8, "C*": 8}, "sunlight_absorbed_by_an_opaque_piece_percent": 44, "daylight_through_a_10_nm_film_percent": 45, "width_of_hyperbolic_range_eV": 0.0, "absorption_of_a_small_sphere_in_water_um2_per_um3": {"400 to 700 nm": 20, "700 to 1350 nm": 8.8}, "mean_interband_ε2_from_800_to_2500_nm": 25}, "structure": {"cell": {"a": 4.193, "c": 10.265}, "sites": [["Sr", "2a", 0, 0, 0], ["Rh", "2c", 0, 0.5, 0.25], ["Zn", "2d", 0, 0.5, 0.75], ["Si", "4e", 0, 0, 0.3768]], "relaxed_in": "r²SCAN", "starting_structure": "a calculated one from the Open Quantum Materials Database"}, "ground_state": {"method": "r²SCAN", "program": "dft", "energy_above_hull_meV_per_atom": 97, "magnetic_order": "none"}, "notes_on_the_results": {"notes": ["The free electrons' plasma energy is 4.81 eV (4.8 across c and 4.9 along c). The mean ε₁ first rises through zero at 1.98 eV, but with an ε₂ of 6.2 that is too damped to count as a plasmon. The lowest zero that is sharp, or has little loss, is the plasmon at 15.26 eV.", "Up to 8 eV, the mean ε₂ of the transitions between bands has local peaks of 12 at 2.9 eV and 7.9 at 6.0 eV. It is already over 1 at 0.3 eV, the lowest energy that is looked at, so no onset is given. A clear window, in which it stays under 1 just above the plasmon, is looked for only where the plasmon lies under 5 eV.", "Between 0.5 and 5 eV, a small sphere of it in water absorbs with its most prominent peak at 1.89 eV, where its cross-section for each volume is 30 μm² per μm³ and ε is −2.5 + 6.4i for the polarisation that absorbs most. By 5 eV that cross-section has risen further, to 59. The sphere's plasmon needs ε₁ near −3.5 and a small ε₂.", "From 3.24 eV to 3.90 eV, ε₁ is negative for one polarisation and positive for another, and that is the widest of several such stretches. But to count as hyperbolic it has to be larger in size than ε₂ in both, and no such range is 0.05 eV wide. Within that stretch it comes nearest at 3.36 eV, where ε is −2.3 + 12i across c and 2.0 + 11i along c."]}, "run_times": {"this_property": ["r²SCAN single point with independent-particle optics (5 atoms, 864 k-points, 63 bands, k·p interpolation between the k-points): 63 s on 4 vCPUs (Intel Xeon)."]}}